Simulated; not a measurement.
{"step": "RuF5* + H* → RuF4* + HF*", "face": "RuAl(110)", "about": "Part of a network of reactions for the thermal atomic layer deposition of RuAl on itself. The slab was cut from the crystal at rev-vdW-DF2's lattice (a = 2.993 Å), and is 6.3 Å thick, with its lowest 50% of atoms held and Al and Ru outermost. In rev-vdW-DF2 its surface energy is 42% above that of the lowest face that was tried, (100), at chemical potentials midway between those of the film's equilibria with its two neighbouring solids. In rev-vdW-DF2's tests of this slab with Cl, CO and an adatom, a finer k-mesh than the energies' moved an energy of adsorption by up to 0.007 eV (0.4%), a wider cell (where the site was the same) by 0.01 eV (0.6%), and more held layers by 0.05 eV (2.7%), where the percentages are of those energies' mean size. The clean slab has no moment in rev-vdW-DF2, but r²SCAN+rVV10 has a magnetic state that is 1 meV an atom lower, which isn't used.", "method": "Plane-wave PAW DFT in our DFT code. rev-vdW-DF2 made the structures and vibrations, from starts that learned potentials proposed, and r²SCAN+rVV10, optB88-vdW and RPBE are single points on those structures. optB88-vdW is close kin to rev-vdW-DF2, so their agreement shows little, and RPBE has no dispersion, so it binds large fragments too weakly. A star marks what is adsorbed. Each fragment is alone in its cell on a clean face, where a film that grows is crowded and rough. Energies are electronic, with no zero-point energy unless they say so. The slab is Al32Ru32, with its lowest 32 atoms held, in a cell of 1.01 nm² by 22.5 Å, with a dipole correction. Its k-mesh is 2×2 shifted for structures and 3×3 for energies, which are extrapolated from a Gaussian smearing of 0.2 eV. Each energy had a search for lower electronic states. rev-vdW-DF2's also tested for a magnet, and the other methods have spin only where it found one. Reactants and products are each at their lowest found, and apart, from runs that aren't among those timed here. For a metal complex that any cycle doses, a whole silane, H2, O2, O3 and N2O, that is only among the forms in which it lands from the gas.", "search": "The learned potential PET-MAD began 36 scans and 80 guesses with the bonds half made, and refined the lowest.", "known_errors": ["Against 9 binding energies of H, O and small molecules on Ru, Rh and Ir, derived from measurements, the mean absolute error was 0.33 eV (29% of the mean size) in rev-vdW-DF2, 0.49 (43%) in r²SCAN+rVV10, 0.33 (29%) in optB88-vdW and 0.29 (25%) in RPBE. In rev-vdW-DF2, all of them were too strong. RPBE's error is mostly that of NH₃ and two alkanes, which it binds too weakly or not at all. In rev-vdW-DF2, 7 differences between them of over 0.2 eV (0.61 on average) were 25% off, and 100% had the right sign. So rev-vdW-DF2 missed our pass mark (0.2 eV and 25%, with differences under 50% off and 85% right in sign). Trends between faces are barely tested. No measured case had a halogen, a precursor or a large ligand, or was on Mo or a compound.", "In all 26 whole reactions that were checked against tabulated enthalpies (of metal halides, carbonyls and RuO₄), all four methods put the way from the gaseous precursor to the film too far uphill, by a mean 1.6 to 1.9 eV a molecule (47% to 57% of the mean size). Their spread doesn't show this error, and how it's shared among the steps is unknown.", "A random 162 steps were searched again on PET-MAD alone, about three times as hard and from another seed. In rev-vdW-DF2 its top was over 0.1 eV lower (about 14% of a typical barrier) in 24, and that much higher in 11. Only 10 of the lower ones were converged saddles that lead to the products, and those were at most 0.5 eV lower.", "As a test of the program alone, VASP made r²SCAN+rVV10 single points on the same structures for 1099 steps of smaller fragments without spin. Its barriers differed from our DFT code's by a mean 0.004 eV (0.6% of their mean size), and by at most 0.03."], "outcome": "Its barrier is unknown, which doesn't show that the step is slow. The search with the potential found no path from these reactants to these products.", "reaction_energy_eV": {"rev-vdW-DF2": 0.24, "r²SCAN+rVV10": 0.42, "optB88-vdW": 0.23, "RPBE": 0.09, "range": "0.33 eV, 135% of their mean size (0.19 eV without RPBE)", "signs": "agree"}, "notes_on_the_results": {"doubts": ["RuF4* has a moment, but r²SCAN+rVV10 would make the whole slab a magnet. So that method ran without spin, and its energy includes rev-vdW-DF2's change with spin, of -0.00 eV."]}, "run_times": ["a search for a fragment's poses with the learned potential PET-MAD (70 atoms): 698 s on 16 vCPUs (AMD EPYC).", "a search for a step's saddles with the learned potential PET-MAD (71 atoms): 1,925 s on 16 vCPUs (Intel Xeon)."]}